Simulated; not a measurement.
{"formula": "C13H10F2N2O3", "space_group": "P-1", "property": "Bader charges", "method": {"name": "r²SCAN+rVV10, with Bader's analysis of the density", "program": "our DFT code", "known_error": "In our tests on over 100 crystals, our DFT code's and VASP's mean charges of an element differed by 0.01 e in the median, and by about 0.3 e at most, in perchlorates, where our DFT code's match a calculation with all the electrons."}, "notes": ["Sites are numbered by element in the order of the structure's list, and are given only where an element's atoms differ by 0.05 e or more.", "A Bader charge is not an oxidation state: in a salt it's usually smaller, and in an alloy it also counts how the atoms share the space.", "Our own script averages the atoms' charges, and gives any maximum of the density on a bond between two like atoms of a non-metal or metalloid to those atoms.", "The remaining notes are on the crystal's structure and ground state.", "In a crystal of molecules, the gap in r²SCAN+rVV10 was typically 35 to 45% narrower than by G₀W₀ in our tests."], "values": {"mean_charges_e": {"C": 0.42, "H": 0.23, "O": -1.24, "N": -1.35, "F": -0.69}, "charges_of_unlike_sites_e": {"C1": 1.57, "C2": -0.03, "C3": 0.0, "C4": -0.02, "C5": 0.54, "C6": 0.55, "C7": 1.74, "C8": 0.04, "C9": 0.53, "C10": 0.51, "C11": 0.02, "C12": 0.03, "C13": -0.02, "H1": 0.51, "H2": 0.5, "H3": 0.13, "H4": 0.1, "H5": 0.09, "H6": 0.12, "H7": 0.63, "H8": 0.11, "H9": 0.06, "H10": 0.1}, "mean_basin_volumes_Å3": {"C": 9.2, "H": 5.1, "O": 17.6, "N": 15.7, "F": 14.4}}, "structure": {"cell": {"a": 6.939, "b": 7.557, "c": 12.494, "alpha": 73.51, "beta": 83.92, "gamma": 68.05}, "sites": [["C", "2i", 0.0398, 0.2408, 0.118], ["C", "2i", 0.0854, 0.0503, 0.2078], ["C", "2i", 0.1132, 0.88, 0.1759], ["C", "2i", 0.1094, 0.0348, 0.3198], ["C", "2i", 0.1673, 0.7009, 0.2564], ["C", "2i", 0.1639, 0.8493, 0.3948], ["C", "2i", 0.2879, 0.3533, 0.6083], ["C", "2i", 0.3486, 0.1498, 0.6855], ["C", "2i", 0.3608, 0.986, 0.6502], ["C", "2i", 0.3947, 0.1091, 0.7981], ["C", "2i", 0.416, 0.7959, 0.7194], ["C", "2i", 0.4487, 0.9222, 0.871], ["C", "2i", 0.46, 0.7655, 0.8305], ["H", "2i", 0.0593, 0.4607, 0.912], ["H", "2i", 0.0827, 0.5824, 0.7727], ["H", "2i", 0.0928, 0.888, 0.0897], ["H", "2i", 0.0906, 0.162, 0.3494], ["H", "2i", 0.1905, 0.5641, 0.2358], ["H", "2i", 0.1874, 0.8267, 0.4826], ["H", "2i", 0.2756, 0.4981, 0.4485], ["H", "2i", 0.4169, 0.6777, 0.6862], ["H", "2i", 0.4982, 0.3822, 0.1136], ["H", "2i", 0.4845, 0.9002, 0.957], ["O", "2i", 0.0755, 0.2346, 0.0194], ["O", "2i", 0.1944, 0.5031, 0.6401], ["O", "2i", 0.3435, 0.3541, 0.5054], ["N", "2i", 0.0327, 0.5912, 0.8511], ["N", "2i", 0.1938, 0.6863, 0.3634], ["F", "2i", 0.3065, 0.0141, 0.5455], ["F", "2i", 0.3938, 0.2574, 0.8373]], "relaxed_in": "r²SCAN+rVV10", "starting_structure": "a measured one from the Crystallography Open Database"}, "ground_state": {"method": "r²SCAN+rVV10", "program": "our DFT code", "energy_above_hull_meV_per_atom": 263, "magnetic_order": "none"}, "notes_on_the_results": {"notes": ["The basins leave out 3% of the cell, where the density is under 0.001 electrons per bohr³.", "The remaining notes are on the crystal's structure and ground state.", "Its volume ends 6% smaller than in the measured structure from which it began. The calculation leaves out thermal and zero-point expansion."]}, "run_times": {"this_property": ["Our DFT code, r²SCAN+rVV10 single point with Bader charges (60 atoms, 80 k-points): 38 s on 16 vCPUs (AMD EPYC)."]}}